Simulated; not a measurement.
{"formula": "Ce6ZnSi2S14", "space_group": "P3", "property": "electric field gradients and quadrupole couplings", "method": {"name": "r²SCAN", "program": "dft", "known_error": "In our tests on 74 crystals, none a known magnet or with a U, 83 quadrupole couplings lay typically 10% from the measured ones, but small ones can be far off, and in four salts with nearly degenerate d orbitals Fe's Mössbauer splittings were mostly 1.6 to 3 times too large."}, "notes": ["The gradients are for atoms at rest. Vzz is the tensor's principal value of largest size. A coupling is the size of eQVzz/h, for the isotope's tabulated quadrupole moment Q (Stone, IAEA, INDC(NDS)-0833, 2021). A site's number counts its element's sites in the structure's order.", "Spin–orbit coupling is left out, which can move the gradients at and beside Ce. In our tests it moved some heavy elements' by next to nothing, and Bi's in Bi₂Se₃ by over half.", "The gradients are those of the magnetic state, whose order, uneven filling of the orbitals or slight distortion can give a site a gradient or an asymmetry that the structure's symmetry forbids. Where it makes a site's atoms differ, the largest is given. An NQR line leaves out the hyperfine field of that order, which would split it.", "The remaining notes are on the crystal's structure and ground state.", "r²SCAN leaves the 4f electron of trivalent Ce at the Fermi level, which can make an insulator a metal. A partly filled 4f shell has several states in r²SCAN, and a calculation can end in one that is up to 0.1 eV per atom above the lowest.", "r²SCAN can choose the wrong magnetic order, or give one to a crystal that really has none."], "caution": "Some of these results are doubtful; see the notes after them.", "values": {"sites": {"Ce1": {"Vzz_1e21_V_per_m2": null}, "Ce2": {"Vzz_1e21_V_per_m2": null}, "Zn": {"Vzz_1e21_V_per_m2": 0.2, "asymmetry": 0.0, "Vzz_axis": "along c", "isotope": "67Zn", "quadrupole_coupling_size_MHz": 0.591, "highest_NQR_line_MHz": 0.177}, "Si1": {"Vzz_1e21_V_per_m2": -0.98, "asymmetry": 0.0}, "Si2": {"Vzz_1e21_V_per_m2": -0.73, "asymmetry": 0.0}, "S1": {"Vzz_1e21_V_per_m2": 9.5, "asymmetry": 0.0, "isotope": "33S", "quadrupole_coupling_size_MHz": 15.9, "highest_NQR_line_MHz": 7.97}, "S2": {"Vzz_1e21_V_per_m2": 9.31, "asymmetry": 0.0, "isotope": "33S", "quadrupole_coupling_size_MHz": 15.6, "highest_NQR_line_MHz": 7.81}, "S3": {"Vzz_1e21_V_per_m2": 4.12, "asymmetry": 0.27, "isotope": "33S", "quadrupole_coupling_size_MHz": 6.91, "highest_NQR_line_MHz": 3.49}, "S4": {"Vzz_1e21_V_per_m2": 9.88, "asymmetry": 0.13, "isotope": "33S", "quadrupole_coupling_size_MHz": 16.6, "highest_NQR_line_MHz": 8.32}, "S5": {"Vzz_1e21_V_per_m2": 3.78, "asymmetry": 0.31, "isotope": "33S", "quadrupole_coupling_size_MHz": 6.35, "highest_NQR_line_MHz": 3.23}, "S6": {"Vzz_1e21_V_per_m2": 9.92, "asymmetry": 0.08, "isotope": "33S", "quadrupole_coupling_size_MHz": 16.6, "highest_NQR_line_MHz": 8.33}}}, "structure": {"cell": {"a": 10.241, "c": 5.763}, "sites": [["Ce", "3d", 0.1248, 0.3558, 0], ["Ce", "3d", 0.357, 0.2309, 0.4963], ["Zn", "1a", 0, 0, 0.7531], ["Si", "1b", "1/3", "2/3", 0.4163], ["Si", "1c", "2/3", "1/3", 0.909], ["S", "1b", "1/3", "2/3", 0.7801], ["S", "1c", "2/3", "1/3", 0.2734], ["S", "3d", 0.0857, 0.2426, 0.5271], ["S", "3d", 0.1135, 0.5889, 0.276], ["S", "3d", 0.2438, 0.16, 1.0039], ["S", "3d", 0.5251, 0.1132, 0.7702]], "relaxed_in": "r²SCAN", "starting_structure": "a guess, made by putting other elements into another crystal's structure, and relaxing or resizing it with learned potentials"}, "ground_state": {"method": "r²SCAN", "program": "dft", "energy_above_hull_meV_per_atom": 0, "magnetic_order": "ferromagnetic", "kind_of_order_is_decided_in_this_method": false}, "notes_on_the_results": {"notes": ["In 10²¹ V/m², Vzz comes out as −8.18 (asymmetry 0.98) at Ce1 and +6.9 (asymmetry 0.92) at Ce2. That isn't given as a value, since the f shell may be partly filled, and this calculation can't be relied on for which of its orbitals are filled.", "Where the asymmetry is near 1, Vzz's sign and axis say little.", "The remaining notes are on the crystal's structure and ground state.", "The magnetic order is undecided, since the lowest states are too close to rank with confidence.", "The gap depends on the order: in r²SCAN and on the same k-points, another state, with opposed spins and no net moment, has a gap that is 0.05 eV wider.", "Beside the open 4f shell of trivalent Ce, the gap in r²SCAN usually opens at the 4f levels, and one of this size was typically a third of HSE06's in our tests."]}, "run_times": {"this_property": ["r²SCAN single point with electric field gradients (23 atoms, 112 k-points, spin-polarised): 23 min on 16 vCPUs (Intel Xeon)."]}}